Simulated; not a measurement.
{"formula": "Pt2Bi", "space_group": "C2/m", "property": "relaxed structure and formation energy", "method": {"name": "r²SCAN", "program": "dft", "known_error": "On layered and molecular crystals in our tests, it missed measured formation enthalpies by 0.09 eV per atom on average, and without dispersion forces made volumes 4% too large. Its competing phases and elements may have used any of our builds. Put on one zero, their energies agreed within 0.13 meV per atom in nine of ten, but about one magnetic run in fifty ended in another state."}, "notes": ["A learned potential took the relaxation's first steps, and DFT finished it. No distortion of lower symmetry was looked for, except any that an order of spins or orbitals brings, so the crystal may be unstable against one.", "The values with spin–orbit coupling rest on a further run, with no atom moved. All the others leave it out. In our tests on four compounds of Pb, formation energies lay 0.12 eV per atom below measured enthalpies on average without the coupling, and 0.03 below with it.", "The hull is built from a list of measured and predicted phases of these elements, in the same method. Most of those were relaxed by a learned potential and then loosely by DFT, which in a few left the potential's cell as it was.", "In our tests the cohesive energies of 22 transition metals missed by 0.4 eV per atom on average, and a compound carries its elements' errors in proportion.", "Without spin–orbit coupling, which lowers free atoms of Tl, Pb, Bi and Po, the cohesive energy is too high.", "The states at the Fermi level are averaged over about 0.1 eV.", "A label such as Pt1 counts that element's sites, in the structure's order.", "The formation energy is relative to fcc Pt and rhombohedral Bi.", "Our list of phases has no other structure of this formula, so none was compared."], "values": {"formation_energy_eV_per_atom": -0.125, "energy_above_hull_meV_per_atom": 60, "cohesive_energy_eV_per_atom": 4.67, "band_gap_eV": 0.0, "states_at_fermi_level_per_eV_per_atom": 0.52, "unenhanced_sommerfeld_coefficient_mJ_per_K2_per_mol_of_atoms": 1.22, "density_g_per_cm3": 15.82, "volume_Å3_per_atom": 20.97, "magnetic_order": "none", "formation_energy_with_spin_orbit_eV_per_atom": -0.032, "band_gap_with_spin_orbit_eV": 0.0, "states_at_fermi_level_with_spin_orbit_per_eV_per_atom": 0.57, "dimensions_of_bonding": 2, "is_polar": false, "nearest_neighbours_Å": {"Pt–Pt": 2.68, "Pt–Bi": 2.77}, "neighbours": {"Pt1": "6 Pt (3 at 2.77, 1 at 2.88 and 2 at 2.96 Å) and 4 Bi (2 at 2.77, 1 at 2.79 and 1 at 3.47 Å)", "Pt2": "8 Pt at 2.68 to 2.96 Å and 3 Bi (1 at 2.91 and 2 at 3.02 Å)", "Bi": "7 Pt (6 at 2.77 to 3.02 and 1 at 3.47 Å)"}, "shortest_distances_of_other_pairs_Å": {"Bi–Bi": 3.59}, "lowest_mixture_of_other_formulas": [{"formula": "PtBi", "space_group": "P6_3/mmc", "share_of_atoms": 0.667, "formation_energy_eV_per_atom": -0.277, "structure_is_from": "the Materials Project"}, {"formula": "Pt", "share_of_atoms": 0.333}], "energy_above_that_mixture_meV_per_atom": 60}, "structure": {"cell": {"a": 8.314, "b": 4.164, "c": 7.547, "beta": 105.67}, "sites": [["Pt", "4i", 0.0838, 0, 0.1941], ["Pt", "4i", 0.3645, 0, 0.0639], ["Bi", "4i", 0.1972, 0, 0.6718]], "relaxed_in": "r²SCAN", "before_relaxation": {"source": "a calculated one from the Alexandria database", "space_group": "C2/m", "cell": {"a": 8.539, "b": 4.185, "c": 7.374, "beta": 105.6}, "sites": [["Pt", "4i", 0.0872, 0, 0.1982], ["Pt", "4i", 0.3671, 0, 0.0682], ["Bi", "4i", 0.1921, 0, 0.6662]]}}, "notes_on_the_results": {"notes": ["The strongest bonds, judged by their lengths, form layers, and the shortest contact between those is Pt–Bi at 3.47 Å.", "The relaxed crystal is itself among the listed phases, one from Alexandria.", "No lower state came from starting with parallel spins."]}, "run_times": {"relaxation_and_ground_state": ["The learned potential PET-MAD, first guess at the structure, which DFT may not use (6 atoms): 12 s on 4 vCPUs (AMD EPYC).", "r²SCAN single point, 4 runs (6 atoms): from 9 s (72 k-points, spin-polarised) to 16 s (288 k-points, spin-polarised, light settings) on 4 vCPUs (AMD EPYC), summing to 49 s.", "r²SCAN relaxation, 2 runs (6 atoms): 13 s (324 k-points, 8 steps) and 21 s (768 k-points, 6 steps) on 16 vCPUs (AMD EPYC).", "r²SCAN single point with band energies (6 atoms, 384 k-points, bands at 533 k-points): 10 s on 16 vCPUs (AMD EPYC).", "r²SCAN single point with density of states (6 atoms, 147 k-points, 1,176-point k-mesh for the density of states): 10 s on 16 vCPUs (AMD EPYC).", "r²SCAN+SOC single point with density of states (6 atoms, 147 k-points, 1,176-point k-mesh for the density of states): 26 s on 16 vCPUs (AMD EPYC).", "Together these used 25 vCPU-minutes."]}}